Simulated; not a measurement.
{"formula": "Hf8In", "space_group": "I4/mmm", "property": "relaxed structure and formation energy", "method": {"name": "r²SCAN", "program": "dft", "known_error": "On alloys and other crystals with few anions or none in our tests, it missed measured formation enthalpies by 0.05 eV per atom and volumes by 1.5% on average. Its competing phases and elements may have used any of our builds. Put on one zero, their energies agreed within 0.13 meV per atom in nine of ten, but about one magnetic run in fifty ended in another state."}, "notes": ["A learned potential took the relaxation's first steps, and DFT finished it. No distortion of lower symmetry was looked for, except any that an order of spins or orbitals brings, so the crystal may be unstable against one.", "The values with spin–orbit coupling rest on a further run, with no atom moved. All the others leave it out.", "The hull is built from a list of measured and predicted phases of these elements, in the same method. Most of those were relaxed by a learned potential and then loosely by DFT, which in a few left the potential's cell as it was.", "In our tests the cohesive energies of 22 transition metals missed by 0.4 eV per atom on average, and a compound carries its elements' errors in proportion.", "The states at the Fermi level are averaged over about 0.1 eV.", "A label such as Hf1 counts that element's sites, in the structure's order.", "The formation energy is relative to hcp Hf and tetragonal In.", "Our list of phases has no other structure of this formula, so none was compared."], "values": {"formation_energy_eV_per_atom": -0.064, "energy_above_hull_meV_per_atom": 19, "cohesive_energy_eV_per_atom": 5.99, "band_gap_eV": 0.0, "states_at_fermi_level_per_eV_per_atom": 0.84, "unenhanced_sommerfeld_coefficient_mJ_per_K2_per_mol_of_atoms": 1.98, "density_g_per_cm3": 12.84, "volume_Å3_per_atom": 22.16, "magnetic_order": "none", "formation_energy_with_spin_orbit_eV_per_atom": -0.064, "band_gap_with_spin_orbit_eV": 0.0, "states_at_fermi_level_with_spin_orbit_per_eV_per_atom": 0.85, "dimensions_of_bonding": 3, "is_polar": false, "nearest_neighbours_Å": {"Hf–Hf": 3.09, "Hf–In": 3.16}, "neighbours": {"Hf1": "10 Hf at 3.09 to 3.24 Å and 2 In at 3.16 Å [cuboctahedron]", "Hf2": "11 Hf (4 at 3.11, 5 at 3.15 and 2 at 3.17 Å) and 1 In at 3.21 Å [cuboctahedron]", "In": "12 Hf (8 at 3.16 and 4 at 3.21 Å) [cuboctahedron]"}, "lowest_mixture_of_other_formulas": [{"formula": "Hf", "share_of_atoms": 0.556}, {"formula": "Hf3In", "space_group": "I4/mmm", "share_of_atoms": 0.444, "formation_energy_eV_per_atom": -0.185, "structure_is_by_analogy": true}], "energy_above_that_mixture_meV_per_atom": 19}, "structure": {"cell": {"a": 9.574, "c": 4.352}, "sites": [["Hf", "8h", 0.331, 0.331, 0], ["Hf", "8i", 0.3356, 0, 0], ["In", "2a", 0, 0, 0]], "relaxed_in": "r²SCAN", "before_relaxation": {"source": "a calculated one from the Alexandria database", "space_group": "I4/mmm", "cell": {"a": 9.582, "c": 4.364}, "sites": [["Hf", "8h", 0.3311, 0.3311, 0], ["Hf", "8i", 0.3356, 0, 0], ["In", "2a", 0, 0, 0]]}}, "notes_on_the_results": {"notes": ["The relaxed crystal is itself among the listed phases, one from Alexandria.", "No lower state came from starting with parallel or opposed spins."]}, "run_times": {"relaxation_and_ground_state": ["The learned potential PET-MAD, first guess at the structure, which DFT may not use (9 atoms): 12 s on 4 vCPUs (AMD EPYC).", "r²SCAN single point, 16 runs: from 7 s (9 atoms, 192 k-points, light settings) to 33 s (9 atoms, 160 k-points, spin-polarised, light settings) on 4 vCPUs (AMD EPYC), summing to 5.4 min.", "r²SCAN single point, 2 runs (18 atoms, spin-polarised, light settings): 11 s (80 k-points) and 32 s (96 k-points) on 16 vCPUs (AMD EPYC).", "r²SCAN relaxation (9 atoms, 192 k-points, 5 steps): 22 s on 4 vCPUs (AMD EPYC).", "r²SCAN single point with band energies (9 atoms, 320 k-points, bands at 129 k-points): 14 s on 16 vCPUs (AMD EPYC).", "r²SCAN single point with density of states (9 atoms, 81 k-points, 648-point k-mesh for the density of states): 18 s on 4 vCPUs (AMD EPYC).", "r²SCAN+SOC single point with density of states (9 atoms, 81 k-points, 648-point k-mesh for the density of states): 24 s on 16 vCPUs (AMD EPYC).", "Together these used 47 vCPU-minutes."]}}